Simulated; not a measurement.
{"formula": "ZnMn2O4", "space_group": "I4_1/a", "property": "magnetic ground state among collinear orders", "method": {"name": "r²SCAN+U (U = 1.7 eV on Mn)", "program": "dft", "known_error": "On oxides and halides with a U in our tests, it told rightly whether a magnet has a net moment or is an antiferromagnet in 158 of 184, missed measured ordered moments by 0.3 μB on average, and gave an order to 10 of 11 that really have none. Its competing phases and elements may have used any of our builds. Put on one zero, their energies agreed within 0.13 meV per atom in nine of ten, but about one magnetic run in fifty ended in another state."}, "notes": ["The moments are spins alone, and a site's is that within a sphere whose radius is about 0.4 of its atom's shortest bond.", "A real form can lie above another if it is made at high pressure or temperature. DFT can also misrank two forms, as r²SCAN puts rutile above anatase, and hcp Co above bcc.", "In our tests on oxides, the gap in r²SCAN with a U missed measured ones by 0.5 eV on average, and was about as often too wide as too narrow."], "caution": "Some of these results are doubtful; see the notes after them.", "structure": {"origin_choice": 2, "cell": {"a": 6.097, "c": 8.07}, "sites": [["Zn", "4a", 0, 0.25, 0.125], ["Mn", "8d", 0, 0, 0.5], ["O", "16f", 0.025, 0.0162, 0.7359]], "relaxed_in": "r²SCAN+U (U = 1.7 eV on Mn)", "starting_structure": "a calculated one from the Materials Project"}, "values": {"magnetic_order": "antiferromagnetic", "kind_of_order_is_decided_in_this_method": true, "net_moment_μB_per_formula_unit": 0.0, "site_moments_μB": {"Mn": [3.33, -3.33], "O": [0.06, -0.06]}, "list_of_orders": [{"order": "the ground state's order (spins opposed in all of the Mn–Mn pairs at 2.96 Å and none at 5.10 Å)", "energy_meV_per_magnetic_atom": -9.1}, {"order": "spins opposed in half of the Mn–Mn pairs at 2.96 Å and all at 5.10 Å", "energy_meV_per_magnetic_atom": -6.0}, {"order": "spins opposed in half of the Mn–Mn pairs at 2.96 Å and none at 5.10 Å", "energy_meV_per_magnetic_atom": -5.4}, {"order": "spins opposed in half of the Mn–Mn pairs at 2.96 Å and half at 5.10 Å", "energy_meV_per_magnetic_atom": -5.3}, {"order": "parallel spins", "energy_meV_per_magnetic_atom": 0}]}, "measured": ["The measured magnetic order is antiferromagnetic, two-dimensional, with k = (0.526, 1, 0), down to 0.3 K, by neutron diffraction, on a single crystal and a powder, for the crystal whose published structure has space group I4_1/amd (Disseler et al., Scientific Reports, 2015).", "A real order can be non-collinear, or repeat over a longer distance than any of the few arrangements that are calculated."], "ground_state": {"method": "r²SCAN+U", "program": "dft", "energy_above_hull_meV_per_atom": 19}, "notes_on_the_results": {"notes": ["By their coarse meshes of k-points, the list's energies can be several meV off.", "The crystal lies 19 meV per atom above another structure of this formula, a measured one (COD 9012842) in space group I4_1/amd.", "Spins are opposed in all of the Mn–Mn pairs at 2.95 Å and in none at 3.05 Å. The spins form alternating (001) layers, 2.0 Å apart.", "This is the lowest state found from eight collinear starts. The list's distances and energies, per Mn, are from rougher runs with fewer k-points, on the structure relaxed from parallel spins. With the two compared states relaxed and with the full k-points, this state lies 16.2 meV per Mn below parallel spins. The list leaves out further states, from −4.5 up.", "The electrons with a U may settle in several states, and this is the lowest that a search found in this cell."]}}